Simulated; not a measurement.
{"formula": "CsCuZrS3", "space_group": "Cmcm", "property": "relaxed structure and ground state", "method": {"name": "B3LYP", "program": "dft", "in_general": "The crystal is relaxed with density functional theory in a plane-wave PAW code, using B3LYP, a hybrid functional that was fitted to molecules, with a fifth of exact exchange, with spin. DFT starts from a learned potential's guess (PET-MAD or PET-OMat) where that lies near the starting structure, and from the starting structure too where the guess goes far. A few collinear magnetic orders are tried wherever a moment survives, and the relaxation keeps the starting symmetry unless such an order lowers it. All this is at 0 K, for perfectly ordered crystals, without zero-point energy, spin–orbit coupling, a Hubbard U or long-range dispersion forces. Here r²SCAN relaxes each crystal first and searches its magnetic orders. B3LYP then relaxes it again on a coarser k-mesh, and its energy is corrected to the usual mesh by the change that r²SCAN shows between the two. In HSE06, where we tested it, that leaves an error of about 2 meV per atom in an insulator, and up to 20 in a metal. Where both functionals give a crystal no moments and a gap of over 0.15 eV, and r²SCAN shows that the coarser mesh displaces its structure, that is corrected in the same way."}, "structure": {"cell": {"a": 3.863, "b": 15.847, "c": 10.014}, "sites": [["Cs", "4c", 0, 0.2587, 0.25], ["Cu", "4c", 0, 0.535, 0.25], ["Zr", "4a", 0, 0, 0], ["S", "4c", 0, 0.9473, 0.25], ["S", "8f", 0, 0.3924, 0.5488]], "relaxed_in": "B3LYP", "starting_structure": "a calculated one from the Alexandria database", "before_relaxation": {"space_group": "Cmcm", "cell": {"a": 3.808, "b": 15.649, "c": 9.885}, "sites": [["Cs", "4c", 0, 0.2571, 0.25], ["Cu", "4c", 0, 0.532, 0.25], ["Zr", "4a", 0, 0, 0], ["S", "4c", 0, 0.9441, 0.25], ["S", "8f", 0, 0.3905, 0.5526]]}}, "values": {"volume_Å3_per_atom": 25.55, "density_g_per_cm3": 4.16, "formation_energy_eV_per_atom": -1.477, "band_gap_eV": 2.0, "least_direct_gap_eV": 2.0, "magnetic_order": "none"}, "notes_on_the_results": {"notes": ["Relaxed CsCuZrS₃: space group Cmcm, 12 atoms in the primitive cell, 25.55 Å³ per atom, 4.16 g/cm³", "Neighbours: Cs has 8 S (2 at 3.56, 2 at 3.67 and 4 at 3.68 Å). Cu has 4 S (2 at 2.32 and 2 at 2.38 Å) and 4 Zr at 3.21 Å [CuS₄ tetrahedron, angles 107 to 121°]. Zr has 6 S (4 at 2.62 and 2 at 2.64 Å) and 4 Cu at 3.21 Å [ZrS₆ octahedron, angles 85 to 95°]. S1 has 2 Cu at 2.38 Å (109° apart), 2 Zr at 2.64 Å and 2 Cs at 3.56 Å. S2 has 1 Cu at 2.32 Å, 2 Zr at 2.62 Å and 3 Cs (1 at 3.67 and 2 at 3.68 Å). The shortest Cs–Cs distance is 3.86 Å, Cu–Cu 3.86 Å and Zr–Zr 3.86 Å.", "Formation energy: −1.477 eV per atom, from bcc Cs (space group Im-3m), fcc Cu (space group Fm-3m), hcp Zr (space group P6_3/mmc) and orthorhombic S₈ (space group Fddd).", "Magnetism: no moments. No lower state with moments came from a search in r²SCAN, or from a start with high spins in B3LYP.", "r²SCAN had relaxed the crystal to 24.13 Å³ per atom.", "Band gap (B3LYP): 2.00 eV, direct, at Γ. On this structure r²SCAN's gap is 0.95 eV, and direct."]}, "run_times": {"this_calculation": ["The learned potential PET-MAD, first guess at the structure, which DFT may not use (12 atoms): 10 s on 4 vCPUs (Intel Xeon).", "r²SCAN single point, 5 runs (12 atoms): from 7 s (48 k-points) to 21 s (160 k-points) on 4 vCPUs, summing to 72 s.", "r²SCAN relaxation (12 atoms, 81 k-points, 4 steps): 9 s on 16 vCPUs (AMD EPYC).", "B3LYP single point, 3 runs (12 atoms): from 29 s (81 k-points) to 52 s (48 k-points, spin-polarised) on 16 vCPUs (AMD EPYC), summing to 1.9 min.", "B3LYP single point, 2 runs (12 atoms, 48 k-points): 1.9 min and 2.1 min (spin-polarised) on 16 vCPUs.", "PBEsol+U single point (12 atoms, 10 k-points, spin-polarised): 12 s on 4 vCPUs (Intel Xeon Platinum 8488C).", "B3LYP relaxation (12 atoms, 48 k-points, 5 steps): 1.9 min on 16 vCPUs (Intel Xeon).", "r²SCAN single point with band energies (12 atoms, 80 k-points, bands at 99 k-points): 28 s on 16 vCPUs (Intel Xeon).", "r²SCAN single point with band energies (12 atoms, 80 k-points, bands at 8 k-points): 9 s on 4 vCPUs (AMD EPYC).", "B3LYP single point with band energies (12 atoms, 81 k-points, bands at 2 k-points): 45 s on 16 vCPUs (AMD EPYC).", "Together these used 2.6 vCPU-hours."]}}